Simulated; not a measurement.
{"formula": "Tl3YU2Te6", "space_group": "C2/m", "property": "Bader charges", "method": {"name": "r²SCAN+rVV10, with Bader's analysis of the density", "program": "our DFT code", "known_error": "In our tests on over 100 crystals, our DFT code's and VASP's mean charges of an element differed by 0.01 e in the median, and by about 0.3 e at most, in perchlorates, where our DFT code's match a calculation with all the electrons."}, "notes": ["A Bader charge is not an oxidation state: in a salt it's usually smaller, and in an alloy it also counts how the atoms share the space.", "Our own script averages the atoms' charges, and gives any maximum of the density on a bond between two like atoms of a non-metal or metalloid to those atoms.", "The values leave out spin–orbit coupling.", "The remaining notes are on the crystal's structure and ground state.", "A partly filled 5f shell has several states in r²SCAN, and a calculation can end in one that is up to 0.1 eV per atom above the lowest, with another gap and another ranking of the magnetic orders.", "The ground state's moments on uranium are the spins alone, without the orbital moments that spin–orbit coupling brings. The real moments on uranium, and their order, may be quite different, or they may vanish.", "With moments on an open 5f shell, the gap in r²SCAN+rVV10 was typically one to two thirds of HSE06's in our tests, both without spin–orbit coupling, which may narrow them.", "With spin–orbit coupling a gap in r²SCAN+rVV10 is usually too narrow, so it needn't be nearer the real one than the gap without.", "r²SCAN+rVV10 can choose the wrong magnetic order, or give one to a crystal that really has none."], "caution": "The crystal's structure or ground state is in some doubt; see the notes after the results.", "values": {"mean_charges_e": {"Tl": 0.49, "Y": 1.84, "U": 1.68, "Te": -1.11}, "mean_basin_volumes_Å3": {"Tl": 32.3, "Y": 16.8, "U": 24.5, "Te": 43.4}}, "structure": {"cell": {"a": 7.766, "b": 13.433, "c": 8.509, "beta": 107.69}, "sites": [["Tl", "2a", 0, 0, 0], ["Tl", "4g", 0, 0.3308, 0], ["Y", "2d", 0, 0.5, 0.5], ["U", "4h", 0, 0.166, 0.5], ["Te", "4i", 0.2472, 0, 0.7215], ["Te", "8j", 0.2363, 0.3364, 0.7191]], "relaxed_in": "r²SCAN+rVV10", "starting_structure": "a calculated one from the Alexandria database"}, "ground_state": {"method": "r²SCAN+rVV10", "program": "our DFT code", "energy_above_hull_meV_per_atom": 3, "magnetic_order": "antiferromagnetic"}, "notes_on_the_results": {"notes": ["The remaining notes are on the crystal's structure and ground state.", "The ground state's band edges weren't searched for again with spin–orbit coupling, so its gap with that may be too wide."]}, "run_times": {"this_property": ["Our DFT code, r²SCAN+rVV10 single point with Bader charges, with its SCF unconverged (24 atoms, 64 k-points, spin-polarised): 13 min on 16 vCPUs (Intel Xeon).", "Our DFT code, r²SCAN+rVV10 single point with Bader charges (24 atoms, 64 k-points, spin-polarised): 20 min on 32 vCPUs (Intel Xeon).", "Together these used 14 vCPU-hours."]}}